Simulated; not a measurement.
{"formula": "CuCo2O4", "space_group": "I4_1/amd", "property": "magnetic ordering temperature, exchange couplings and magnons", "method": {"name": "r²SCAN+U (U = 3 eV on Cu and 2.3 eV on Co) fit to collinear orders' energies, with a classical Monte Carlo", "program": "The DFT code and UppASD 6.0.2", "known_error": "Our tests had too few crystals with such spins to give its error."}, "notes": ["These values belong to the calculated collinear order, which may well not be the real one, and another order would have others.", "The couplings are from the energies of collinear orders, with the relaxed crystal held. 22 runs were made, in cells of up to 56 atoms. The k-meshes have 16 to 32 points.", "Without a U, this fit gave KCuF₃ five times its measured temperature, so with spins on Cu its temperatures may be far too high.", "The model leaves out anisotropy, which can hold a collinear order against a small gain.", "The Curie–Weiss temperature is much rougher than an ordering temperature, and can have the wrong sign where couplings compete.", "A coupling's neighbours are the number of such pairs that an atom of its first site has, on average.", "With the same couplings, quantum spins S would have mean-field and Curie–Weiss temperatures (S + 1)/S times as large as these classical ones.", "With a U the couplings and magnons may still be too strong. Classical spins order too low, which can hide that in the temperature.", "The remaining notes are on the crystal's structure and ground state.", "A non-collinear magnetic order, of which none was calculated, may be lower.", "In our tests on ten oxides and oxychlorides of divalent Cu, the gap in r²SCAN with a U missed measured ones by 0.4 eV on average, and was from 1.0 too narrow to 0.4 too wide.", "r²SCAN+U can choose the wrong magnetic order, or give one to a crystal that really has none.", "Where Cu is beyond divalent, the gap and the moments can be false: r²SCAN with a U gave both to LaCuO₃, whose films are paramagnetic metals (Wang et al., arXiv:2504.07369, 2025).", "With a U, an order of the d orbitals can distort a crystal far more than it really does."], "caution": "Some of these results are doubtful; see the notes after them.", "values": {"neel_temperature_K": null, "mean_field_temperature_K": null, "curie_weiss_temperature_K": -56, "model_keeps_the_order": false, "magnon_bandwidth_meV": null, "mean_spins_with_what_they_induce_μB": {"Cu": 1.0}, "chief_couplings": [{"pair": "Cu–Cu", "distance_Å": 3.48, "neighbours": 1, "spins": "opposed", "J_meV": -5.25}, {"pair": "Cu–Cu", "distance_Å": 3.48, "neighbours": 2, "spins": "opposed", "J_meV": -4.83}, {"pair": "Cu–Cu", "distance_Å": 3.48, "neighbours": 1, "spins": "parallel", "J_meV": -4.64}, {"pair": "Cu–Cu", "distance_Å": 5.59, "neighbours": 4, "spins": "opposed", "J_meV": -1.8}, {"pair": "Cu–Cu", "distance_Å": 5.59, "neighbours": 4, "spins": "parallel", "J_meV": -1.52}, {"pair": "Cu–Cu", "distance_Å": 5.87, "neighbours": 2, "spins": "opposed", "J_meV": -0.48}, {"pair": "Cu–Cu", "distance_Å": 6.33, "neighbours": 2, "spins": "parallel", "J_meV": 3.76}, {"pair": "Cu–Cu", "distance_Å": 6.33, "neighbours": 1, "spins": "parallel", "J_meV": 2.86}, {"pair": "Cu–Cu", "distance_Å": 6.36, "neighbours": 1, "spins": "opposed", "J_meV": 4.26}, {"pair": "Cu–Cu", "distance_Å": 6.82, "neighbours": 2, "spins": "parallel", "J_meV": 1.07}, {"pair": "Cu–Cu", "distance_Å": 6.82, "neighbours": 2, "spins": "parallel", "J_meV": 0.99}, {"pair": "Cu–Cu", "distance_Å": 7.49, "neighbours": 2, "spins": "opposed", "J_meV": 0.34}]}, "structure": {"origin_choice": 2, "cell": {"a": 5.869, "c": 7.495}, "sites": [["Cu", "4a", 0, 0.75, 0.125], ["Co", "8d", 0, 0, 0.5], ["O", "16h", 0, 0.0407, 0.2478]], "relaxed_in": "r²SCAN+U (U = 3 eV on Cu and 2.3 eV on Co)", "starting_structure": "a calculated one from the Open Quantum Materials Database"}, "ground_state": {"method": "r²SCAN+U", "program": "dft", "energy_above_hull_meV_per_atom": 2, "magnetic_order": "antiferromagnetic"}, "notes_on_the_results": {"notes": ["They are fitted to E = −Σ J e·e over pairs of unit vectors, so a positive J favours parallel spins. There are 13 couplings, out to 7.5 Å, which take in those of longer bonds. Of the couplings, 1 is too small to tell from none, and taken as none. The fit has no separate term for 2 bonds within that reach, the shortest at 6.82 Å, so their couplings are either missing or taken in by others. The fit misses the energies by 0.51 meV per spin, where those energies span 21 meV per spin. So large a misfit could hide weak couplings that matter, so the results are rough.", "All of one atom's couplings add up to: Cu +21.9 meV. In such a sum each counts as positive where it favours this order. In the model, parallel spins lie 18 meV per spin above this order, with the structure held.", "Cooled in UppASD, the model ends in a spiral or canted state, 4.0 meV per spin below this order. That gain is 26.9% of the cooled state's energy. In that state the Cu–Cu pairs at 5.59 Å that are parallel in this order have a mean cosine of −0.22, and the Cu–Cu pairs at 6.36 Å that are opposed in this order have a mean cosine of +0.97.", "In a classical Monte Carlo (UppASD) the cooled state orders at 78 K, against 114 K in mean field. Since that state isn't the collinear order that was calculated, neither of its temperatures is given as a value.", "The remaining notes are on the crystal's structure and ground state.", "The crystal's relaxation began in space group Fd-3m with 14 atoms in the primitive cell, and didn't keep that symmetry."]}, "run_times": {"this_property": ["r²SCAN+U single point, 4 runs (28 atoms, 32 k-points, spin-polarised): 52 to 71 s each on 4 vCPUs (AMD EPYC), summing to 4.1 min.", "r²SCAN+U single point, 18 runs (56 atoms, 16 k-points, spin-polarised): 31 to 79 s each on 16 vCPUs (AMD EPYC), summing to 14 min.", "UppASD, classical Heisenberg Monte Carlo temperature scan with the model's ground state (4 spins and 48 couplings per cell, supercells of some thousands of spins): 60 s on 16 vCPUs (AMD EPYC).", "Together these used 4.3 vCPU-hours."]}}